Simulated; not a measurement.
{"formula": "C11H14BrNO3S", "space_group": "P-1", "property": "effective masses", "method": {"name": "r²SCAN+rVV10 without spin–orbit coupling or phonons, as the bare bands' conductivity masses, averaged over each edge's carriers at 300 K", "program": "The DFT code and BoltzTraP2 26.3.1"}, "notes": ["A carrier's mass is the harmonic mean over directions.", "The distance to the next band is the least at one k-point, among the states within 0.1 eV of the edge.", "A density-of-states mass gives the effective density of states at 300 K, and can lie under the conductivity mass where a band isn't parabolic.", "Coordinates of k are in the reciprocal axes of the conventional cell.", "The remaining notes are on the crystal's structure and ground state.", "In a crystal of molecules, the gap in r²SCAN+rVV10 was typically 35 to 45% narrower than by G₀W₀ in our tests."], "values": {"electron_mass_mₑ": 7.1, "electron_masses_by_direction_mₑ": {"at 28° from [110]": 4.3, "at 8° from [1−10]": 7.0, "at 8° from the normal to the ab plane": 21}, "electron_density_of_states_mass_mₑ": 4.7, "effective_density_of_conduction_states_at_300_K_per_cm3": 2.6e+20, "conduction_bottom_at": "zone-boundary point k = (0.5, 0, 0.5)", "distance_to_the_next_conduction_band_eV": 0.17, "hole_mass_mₑ": 6.0, "hole_masses_by_direction_mₑ": {"at 9° from [01−1]": 2.7, "at 20° from [111]": 12, "at 31° from [1−10]": 22}, "hole_density_of_states_mass_mₑ": 6.1, "effective_density_of_valence_states_at_300_K_per_cm3": 3.8e+20, "valence_top_at": "zone-boundary point k = (0.5, −0.5, 0)", "distance_to_the_next_valence_band_eV": 0.05}, "structure": {"cell": {"a": 5.792, "b": 10.788, "c": 10.788, "alpha": 67.94, "beta": 79.37, "gamma": 87.62}, "sites": [["C", "2i", 0.0023, 0.2049, 0.1658], ["C", "2i", 0.0132, 0.594, 0.7895], ["C", "2i", 0.0921, 0.2854, 0.221], ["C", "2i", 0.1525, 0.1705, 0.5964], ["C", "2i", 0.1921, 0.7539, 0.8966], ["C", "2i", 0.2079, 0.5518, 0.8514], ["C", "2i", 0.2993, 0.634, 0.9046], ["C", "2i", 0.4227, 0.7961, 0.5109], ["C", "2i", 0.4038, 0.1759, 0.6219], ["C", "2i", 0.4305, 0.285, 0.6774], ["C", "2i", 0.4522, 0.0397, 0.7245], ["H", "2i", 0.0199, 0.1529, 0.6879], ["H", "2i", 0.0865, 0.1119, 0.1718], ["H", "2i", 0.119, 0.2669, 0.5204], ["H", "2i", 0.1323, 0.0928, 0.5568], ["H", "2i", 0.2423, 0.2532, 0.2705], ["H", "2i", 0.191, 0.068, 0.8752], ["H", "2i", 0.2421, 0.7937, 0.4963], ["H", "2i", 0.2871, 0.4573, 0.858], ["H", "2i", 0.3001, 0.2743, 0.768], ["H", "2i", 0.4528, 0.6064, 0.9519], ["H", "2i", 0.4089, 0.3827, 0.5995], ["H", "2i", 0.3955, 0.7172, 0.2965], ["H", "2i", 0.4397, 0.8714, 0.5537], ["H", "2i", 0.459, 0.6986, 0.5841], ["O", "2i", 0.1167, 0.8647, 0.079], ["O", "2i", 0.4089, 0.0386, 0.3016], ["O", "2i", 0.5235, 0.8084, 0.003], ["N", "2i", 0.3173, 0.0066, 0.8538], ["S", "2i", 0.2977, 0.8539, 0.9721], ["Br", "2i", 0.117, 0.5166, 0.283]], "relaxed_in": "r²SCAN+rVV10", "starting_structure": "a measured one from the Crystallography Open Database"}, "ground_state": {"method": "r²SCAN+rVV10", "program": "dft", "energy_above_hull_meV_per_atom": 221, "magnetic_order": "none"}, "notes_on_the_results": {"notes": ["The remaining notes are on the crystal's structure and ground state.", "Its volume ends 8% smaller than in the measured structure from which it began. The calculation leaves out thermal and zero-point expansion."], "on_the_method": {"known_error": "We have no test on crystals of molecules or on bands as narrow as its electrons' and holes', whose masses depend strongly on the functional, and whose real carriers often hop as small polarons."}}, "run_times": {"this_property": ["r²SCAN+rVV10 single point with band energies, 5 runs (62 atoms, 16 k-points): from 28 s (bands at 160 k-points) to 67 s (bands at 286 k-points) on 16 vCPUs, summing to 3.5 min.", "BoltzTraP2, band interpolation and Boltzmann transport (62 atoms, 7 bands, 460 irreducible k-points): 5 s on 4 vCPUs (AMD EPYC).", "Together these used 57 vCPU-minutes."]}}